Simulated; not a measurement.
{"formula": "CaAuInAl", "space_group": "Cmc2_1", "property": "optical response and colour of a metal", "method": {"name": "r²SCAN", "program": "dft", "known_error": "In our tests on 21 metals, its reflectance near 633 nm missed the measured one by 4 percentage points in the median, but by 19 to 28 in copper, TiN and AuAl₂, and in an earlier test by 38 in VN."}, "notes": ["The spectrum is that of independent particles, without local fields or spin–orbit coupling. The free electrons' damping isn't calculated, but taken as 0.1 eV. The transitions between bands are smeared by 0.1 eV, and their lifetimes, which would smooth peaks and dips, are left out.", "A reflectance is a flat surface's at normal incidence, and the colour is that of its mirror reflection in daylight. They and ε are means over polarisations. The film is free-standing and has that mean ε, and the sunlight is AM1.5G. The sphere is far smaller than the wavelength, and a value for a range is a mean over photon energy.", "r²SCAN puts the filled d bands of Au too high, so any transitions from them begin too low, in a true metal by some tenths of an eV.", "The lowest plasmon is taken as the first energy at which ε₁ rises through zero with an ε₂ under 2, or under 5 if that zero is sharp. The strongest peak of energy loss can lie far higher. Over 8 eV ε₁ often grazes zero, so the plasmon can be many eV wide, and another zero could have counted. Its energy hasn't been tested against measurement."], "structure": {"cell": {"a": 4.487, "b": 10.616, "c": 7.283}, "sites": [["Ca", "4a", 0, 0.076, 0], ["Au", "4a", 0, 0.2105, 0.4796], ["In", "4a", 0, 0.3788, 0.1848], ["Al", "4a", 0, 0.3478, 0.7919]], "relaxed_in": "r²SCAN", "starting_structure": "a calculated one from the Open Quantum Materials Database"}, "values": {"unscreened_plasma_energy_of_free_electrons_eV": 4.51, "least_unscreened_plasma_energy_over_polarisations_eV": 4.01, "polarisation_of_plasmon_and_onset": "along a", "lowest_plasmon_eV": 12.2, "interband_onset_eV": null, "reflectance_percent": {"450 nm": 61, "550 nm": 53, "633 nm": 56, "650 nm": 56}, "permittivity_at_633_nm": {"ε1": -0.86, "ε2": 22}, "interband_ε2": {"0.5 eV": 34, "0.75 eV": 30, "1 eV": 23, "1.25 eV": 20, "1.5 eV": 21, "2 eV": 22, "3 eV": 15, "5 eV": 4.5}, "plasmonic_quality_−ε1/ε2_at_633_nm": 0.04, "colour_CIELAB": {"L*": 79, "a*": 3, "b*": -6, "C*": 6}, "sunlight_absorbed_by_an_opaque_piece_percent": 41, "daylight_through_a_10_nm_film_percent": 21, "width_of_hyperbolic_range_eV": 0.0, "absorption_of_a_small_sphere_in_water_um2_per_um3": {"400 to 700 nm": 12, "700 to 1350 nm": 6.1}, "mean_interband_ε2_from_800_to_2500_nm": 25}, "ground_state": {"method": "r²SCAN", "program": "dft", "energy_above_hull_meV_per_atom": 44, "magnetic_order": "none"}, "notes_on_the_results": {"notes": ["The free electrons' plasma energy is 4.51 eV (5.2 along a, 4.0 along b and 4.3 along c). The plasmon is given for light polarised along a, where the crystal conducts best. That polarisation's ε₁ first rises through zero at 1.43 eV, but with an ε₂ of 11 that is too damped to count as a plasmon. The lowest zero that is sharp, or has little loss, is the plasmon at 12.20 eV.", "Up to 8 eV, the mean ε₂ of the transitions between bands has a local peak of 26 at 1.7 eV. For light polarised along a, the ε₂ of the transitions between bands is already over 1 at 0.3 eV, the lowest energy that is looked at, so no onset is given. A clear window, in which it stays under 1 just above the plasmon, is looked for only where the plasmon lies under 5 eV.", "At 633 nm, by axis, ε is 7.4 + 14i along a, −3.2 + 32i along b and −6.8 + 21i along c. Depending on the polarisation, it reflects 43% along a, 63% along b and 61% along c, a contrast of 20 points.", "The absorption of a small sphere of it in water has no strong, clear peak between 0.5 and 5 eV, but rises to 116 μm² per μm³ by 5 eV. The sphere's plasmon needs ε₁ near −3.5 and a small ε₂.", "From 1.66 eV to 2.67 eV, ε₁ is negative for one polarisation and positive for another, and that is the widest of several such stretches. But to count as hyperbolic it has to be larger in size than ε₂ in both, and no such range is 0.05 eV wide. Within that stretch it comes nearest at 2.48 eV, where ε is 8.0 + 22i along a, −8.6 + 24i along b and −0.69 + 19i along c."]}, "run_times": {"this_property": ["r²SCAN single point with independent-particle optics (8 atoms, 320 k-points, 80-point k-mesh for the optics, 106 bands, k·p interpolation between the k-points): 69 s on 4 vCPUs (AMD EPYC)."]}}